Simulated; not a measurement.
{"formula": "AgScSe2", "space_group": "P2_12_12_1", "property": "lattice thermal conductivity", "of": {"temperature_K": 600}, "method": {"name": "the phonons' Boltzmann equation with three-phonon, four-phonon and isotope scattering, and wave-like tunnelling between branches, on forces from r²SCAN", "program": "The DFT code, phono3py 4.13 and FourPhonon 1.3, with our own scripts for the force constants", "known_error": "In our tests near 300 K, some in PBEsol, crystals that were too anharmonic for this method or had imaginary modes came out at 0.3 to 4 times the measured value."}, "notes": ["The crystal is taken as perfectly ordered, and any mixing of its elements on one kind of site, as in a solid solution, would usually lower the conductivity, and greatly if their masses differ widely.", "An element's sites are numbered in the order in which the structure lists them.", "Wavevectors q are in the reciprocal axes of the conventional cell.", "The remaining notes are on the crystal's structure and ground state.", "A real form can lie above another if it is made at high pressure or temperature. DFT can also misrank two forms, as r²SCAN puts rutile above anatase, and hcp Co above bcc.", "r²SCAN puts Cu's and Ag's filled d levels too high, so such a compound's gap is typically 0.6 to 1.1 eV too narrow, and can close."], "caution": "Some of these results are doubtful; see the notes after them.", "values": {"conductivity_W_per_m_K": null}, "structure": {"cell": {"a": 3.988, "b": 6.775, "c": 13.224}, "sites": [["Ag", "4a", 0.0245, 0.2133, 0.3811], ["Sc", "4a", 0.2254, 0.7196, 0.3698], ["Se", "4a", 0.224, 0.5765, 0.7252], ["Se", "4a", 0.2303, 0.9709, 0.531]], "relaxed_in": "r²SCAN", "starting_structure": "a calculated one from the Materials Project"}, "ground_state": {"method": "r²SCAN", "program": "dft", "energy_above_hull_meV_per_atom": 18, "magnetic_order": "none"}, "notes_on_the_results": {"notes": ["The conductivity isn't settled, since in displacements as large as thermal motion's at 600 K the cubic forces are 33.1% of the harmonic ones, and we trust force constants of the lattice at rest only up to 30%. The fitted force constants give no imaginary phonon.", "Its phonons' widths are on average 17.5% of their frequencies, counting none as over 100%, where we trust this perturbation theory only up to 8%. The solution itself came to 0.57 W/(m K), as a mean over directions. That and the figures below may be far off, and count as no values. In our tests, crystals that were too anharmonic mostly came out at 0.4 to 0.9 times their measured conductivities, but CuI at 4 times. The force constants were fitted to the forces in 86 randomly displaced supercells, with Born charges found by perturbation theory with r²SCAN.", "By direction, the solution came to 0.61 W/(m K) along a, 0.49 along b and 0.62 along c.", "The heat capacity is 1.84 MJ/(m³ K). In displacements as large as classical thermal motion's, the cubic forces are 33% of the harmonic ones. The strongest bonds set that figure, which says little of a loosely held atom. Over all the modes, most of which carry little heat, the phonons' widths are on average 17.5% of their frequencies. Four-phonon collisions make 24% of the scattering of those that carry the heat.", "Half of the heat is carried by phonons below 32 cm⁻¹, and nine tenths below 217, in a spectrum that reaches 275. Half is carried by free paths of over 2.3 nm, in modes that hold 0.64% of the heat capacity. Half is carried by phonons that are faster than 1.6 km/s, and half by those that live longer than 1.7 ps. These medians follow whichever modes still carry the heat, so more scattering can raise them.", "By frequency, in steps of 25 cm⁻¹ from zero, the shares of the heat are 44, 18, 6, 5, 5, 3, 2, 3, 7 and 6%, with 2% above 250. By branch, counted from the lowest at each wavevector, the first 6 carry 20, 20, 7, 3, 7 and 2%, and the other 42 together 40%.", "These are the 8 modes with the largest shares of the heat on this mesh of 455 wavevectors, each with its number of equivalent wavevectors, its frequency, speed and lifetime, and their joint share: branch 2 at q = (1/13, 0, 0), ×2, 14 cm⁻¹, 2.2 km/s, 22 ps, 5.0%; branch 3 at q = (0, 0, 1/5), ×2, 21 cm⁻¹, 3.8 km/s, 9.3 ps, 4.3%; branch 1 at q = (1/13, 0, 0), ×2, 12 cm⁻¹, 1.9 km/s, 25 ps, 4.1%; branch 2 at q = (0, 0, 1/5), ×2, 12 cm⁻¹, 2.2 km/s, 21 ps, 3.5%; branch 1 at q = (1/13, 0, 1/5), ×4, 15 cm⁻¹, 1.8 km/s, 14 ps, 3.3%; branch 1 at q = (1/13, 1/7, 0), ×4, 18 cm⁻¹, 1.7 km/s, 9.9 ps, 2.4%; branch 5 at q = (1/13, 0, 1/5), ×4, 32 cm⁻¹, 3.1 km/s, 3.2 ps, 2.3%; branch 2 at q = (0, 1/7, 1/5), ×4, 18 cm⁻¹, 1.8 km/s, 7.8 ps, 2.1%. The modes nearest Γ also stand for the longer waves that the mesh misses, so their shares, and those of the lowest frequencies, depend on the mesh. The four-phonon rates are sampled at random, so the lifetime and share of a mode that is scattered mostly that way can be far off.", "It would be 13% higher without four-phonon scattering, the same with one isotope of each element, and the same by relaxation times, which treat every collision as resisting the flow. Tunnelling between modes gives 63% of it, or 0.36 W/(m K), which is left out of the shares of the heat above. Our own correction for the longest sound waves, which phono3py's mesh samples poorly, gives 6% of the conductivity. In grains of 100 nm, whose walls scatter every phonon, it is 0.55 W/(m K), or 96% as much. That includes 0.36 W/(m K) of tunnelling, which was calculated again with the walls' scattering added to the modes' widths. Of the heat in those grains, tunnelling aside, half is carried below 36 cm⁻¹ and nine tenths below 222, and the lowest three branches carry 41%. With tunnelling, the conductivity within such a grain is 0.58 W/(m K) along a, 0.48 along b and 0.59 along c. Tunnelling isn't calculated again for the mean values without four-phonon scattering and with one isotope of each element, but is held at 0.36 W/(m K).", "By the fitted force constants, the lowest optical mode at Γ is 25 cm⁻¹, with 82% of its kinetic energy on Ag and 16% on Se (15% on Se1); and the lowest mode of the waves that double the cell, at q = (0, 0, 1/2), is 22 cm⁻¹, with 63% of its kinetic energy on Ag and 31% on Se (21% on Se1). Under 40 cm⁻¹ the fit can be off by tens of cm⁻¹, and can hide a weak instability. A mode can be low because its atoms are heavy, so these shares needn't show which atom is held most loosely.", "At 600 K its phonons are strongly damped. Heat then also shifts their frequencies, which is left out, and can change the value by a third or more.", "A separate calculation of its harmonic spectrum, by frozen waves, found no imaginary mode at its own wavevectors.", "The remaining notes are on the crystal's structure and ground state.", "Another structure of this formula, one from the Materials Project in space group P-3m1, lies 18 meV per atom below the crystal."]}, "run_times": {"this_property": ["Drawing of randomly displaced supercells: 1 s on 4 vCPUs (AMD EPYC).", "r²SCAN single point, 90 runs: from 13 s (48 atoms, 8 k-points) to 59 s (80 atoms, 16 k-points) on 16 vCPUs, summing to 43 min.", "r²SCAN DFPT permittivity and Born charges with their ground state (16 atoms, 64 k-points, further k-points of its own for the field's response): 68 s on 16 vCPUs (AMD EPYC).", "phono3py and FourPhonon, phonon Boltzmann transport with three-phonon scattering and randomly sampled four-phonon processes, after a fit of force constants to given forces (16 atoms, 455 three-phonon q-points): 3.8 min on 16 vCPUs (AMD EPYC).", "Together these used 13 vCPU-hours."]}}